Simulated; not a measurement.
{"formula": "Y2MnTe4", "space_group": "Fd-3m", "property": "lattice thermal conductivity", "of": {"temperature_K": 300}, "method": {"name": "the phonons' Boltzmann equation with three-phonon, four-phonon and isotope scattering but none by spins, and wave-like tunnelling between branches, on forces from r²SCAN+rVV10", "program": "The DFT code, phono3py 4.13 and FourPhonon 1.3, with our own scripts for the force constants", "known_error": "In our test of r²SCAN near 300 K on 44 crystals that are bonded in three dimensions, it lay typically 13% above single crystals' measured values and 50% above polycrystals', and one in ten was off by a factor of 2. None of those was a metal or a magnet, or held hydrogen."}, "notes": ["The crystal is taken as perfectly ordered, and any mixing of its elements on one kind of site, as in a solid solution, would usually lower the conductivity, and greatly if their masses differ widely.", "The conductivity is a mean over directions, for the perfect lattice as it is at 0 K, whether or not that survives to this temperature.", "The force constants were fitted to the forces in 22 randomly displaced supercells, with Born charges found by perturbation theory with PBEsol+U, on the crystal as relaxed in that, with a U of 3.9 eV on Mn.", "The strongest bonds set the cubic forces' share, which says little of a loosely held atom.", "The carriers' medians are weighted by the heat that each mode carries, and that of the free path needn't be the product of the other two. These medians follow whichever modes still carry the heat, so more scattering can raise them.", "Branches are counted from the lowest at each wavevector.", "The phonons' mesh has 729 wavevectors, and a listed mode's share of the heat is that of all its equivalent wavevectors together. The modes nearest Γ also stand for the longer waves that the mesh misses, so their shares, and those of the lowest frequencies, depend on the mesh.", "Tunnelling between branches is in the conductivity, and is left out of the shares of the heat and of the medians.", "The heat capacity and the diffusivity too are the vibrations' alone.", "Wavevectors q are in the reciprocal axes of the conventional cell.", "The values leave out spin–orbit coupling.", "The remaining notes are on the crystal's structure and ground state.", "Without a U, the gap in r²SCAN+rVV10 of a compound with moments on an open d shell can be several times too narrow.", "With spin–orbit coupling a gap in r²SCAN+rVV10 is usually too narrow, so it needn't be nearer the real one than the gap without.", "r²SCAN+rVV10 can choose the wrong magnetic order, or give one to a crystal that really has none."], "caution": "The crystal's structure or ground state is in some doubt; see the notes after the results.", "structure": {"origin_choice": 2, "cell": {"a": 12.391}, "sites": [["Y", "16c", 0, 0, 0], ["Mn", "8b", 0.375, 0.375, 0.375], ["Te", "32e", 0.2476, 0.2476, 0.2476]], "relaxed_in": "r²SCAN+rVV10", "starting_structure": "a calculated one from the Alexandria database"}, "values": {"conductivity_W_per_m_K": 2.9, "isotopically_pure_conductivity_W_per_m_K": 2.9, "conductivity_in_100_nm_grains_W_per_m_K": 1.6, "frequency_below_which_heat_is_carried_in_100_nm_grains_cm-1": {"50%": 36, "90%": 107}, "percent_of_heat_by_the_lowest_three_branches_in_100_nm_grains": 56, "lattice_thermal_diffusivity_mm2_per_s": 2.5, "isochoric_heat_capacity_MJ_per_m3_K": 1.18, "heat_carriers": {"median_free_path_nm": 73, "median_speed_km_per_s": 1.6, "median_lifetime_ps": 46, "percent_of_heat_capacity_that_carries_half_the_heat": 0.83}, "frequency_below_which_heat_is_carried_cm-1": {"50%": 26, "90%": 68}, "percent_of_heat_by_frequency_cm-1": {"0 to 20": 33, "20 to 40": 40, "40 to 60": 10, "60 to 80": 9, "80 to 100": 1, "100 to 120": 1, "120 to 140": 1, "over 140": 4}, "percent_of_heat_by_branch": {"1": 22, "2": 30, "3": 22, "4": 0, "5": 1, "6": 5, "7 to 42": 20}, "modes_that_carry_the_most_heat": [{"branch": 3, "at": "q = (1/9, 1/9, 1/9)", "equivalent_wavevectors": 8, "frequency_cm-1": 19, "speed_km_per_s": 3.6, "lifetime_ps": 110, "percent_of_heat": 9.0}, {"branch": 1, "at": "q = (1/9, 1/9, 1/9)", "equivalent_wavevectors": 8, "frequency_cm-1": 8, "speed_km_per_s": 1.5, "lifetime_ps": 300, "percent_of_heat": 4.3}, {"branch": 2, "at": "q = (1/9, 1/9, 1/9)", "equivalent_wavevectors": 8, "frequency_cm-1": 8, "speed_km_per_s": 1.5, "lifetime_ps": 300, "percent_of_heat": 4.3}, {"branch": 3, "at": "q = (2/9, 0, 0)", "equivalent_wavevectors": 6, "frequency_cm-1": 20, "speed_km_per_s": 3.3, "lifetime_ps": 85, "percent_of_heat": 4.0}, {"branch": 3, "at": "q = (2/9, 2/9, 0)", "equivalent_wavevectors": 12, "frequency_cm-1": 30, "speed_km_per_s": 3.2, "lifetime_ps": 48, "percent_of_heat": 3.6}, {"branch": 1, "at": "q = (2/9, 0, 0)", "equivalent_wavevectors": 6, "frequency_cm-1": 11, "speed_km_per_s": 1.8, "lifetime_ps": 220, "percent_of_heat": 3.0}, {"branch": 2, "at": "q = (2/9, 0, 0)", "equivalent_wavevectors": 6, "frequency_cm-1": 11, "speed_km_per_s": 1.8, "lifetime_ps": 220, "percent_of_heat": 3.0}, {"branch": 3, "at": "q = (1/3, 1/9, 1/9)", "equivalent_wavevectors": 24, "frequency_cm-1": 34, "speed_km_per_s": 3.0, "lifetime_ps": 24, "percent_of_heat": 3.0}], "heat_capacity_weighted_anharmonic_linewidth_percent_of_frequency": 1.3, "cubic_forces_at_classical_thermal_displacements_percent_of_harmonic": 21, "four_phonon_percent_of_heat_carrying_phonons_scattering": 14, "tunnelling_percent_of_conductivity": 5}, "ground_state": {"method": "r²SCAN+rVV10", "program": "dft", "energy_above_hull_meV_per_atom": 28, "magnetic_order": "antiferromagnetic"}, "notes_on_the_results": {"notes": ["The forces are those of the antiferromagnetic state that was calculated, at 0 K. Its spins then have less symmetry than the crystal, so the fit averages the force constants over their domains, and misses the harmonic forces by 1.1%. Heat that the spins carry is left out, and so is their scattering of phonons. That scattering would lower the lattice's part, above all where the spins are disordered. In our test at 300 K, MnF₂, MnO and MnTe, and NiO and Fe₂O₃ with a U, came out at 0.7 to 1.4 times their measured conductivities, but Cr₂O₃ at 3.4 times.", "The conductivity would be 17% higher without four-phonon scattering, and unchanged in the relaxation-time approximation.", "Our own correction for the longest sound waves, which phono3py's mesh samples poorly, gives 13% of the conductivity.", "The grains' walls are taken to scatter every phonon. The conductivity in grains includes 0.12 W/(m K) of tunnelling, which was calculated again with the walls' scattering added to the modes' widths.", "Tunnelling isn't calculated again for the mean values without four-phonon scattering and with one isotope of each element, but is held at 0.13 W/(m K).", "By the fitted force constants, the lowest optical mode at Γ is 40 cm⁻¹, with 69% of its kinetic energy on Te and 31% on Y; and the lowest mode of the waves that double the cell, at L, is 27 cm⁻¹, moving the atoms mostly across the wavevector, with 71% of its kinetic energy on Te and 26% on Y. Under 40 cm⁻¹ the fit can be off by tens of cm⁻¹, and can hide a weak instability. A mode can be low because its atoms are heavy, so these shares needn't show which atom is held most loosely.", "A separate calculation of its harmonic spectrum, by frozen waves, found no imaginary mode at its own wavevectors.", "The remaining notes are on the crystal's structure and ground state.", "The ground state's band edges weren't searched for again with spin–orbit coupling, so its gap with that may be too wide."]}, "run_times": {"this_property": ["Drawing of randomly displaced supercells: 1 s on 4 vCPUs (AMD EPYC).", "r²SCAN+rVV10 single point, 26 runs (spin-polarised): from 62 s (84 atoms, 4 k-points) to 6.1 min (140 atoms, 2×2×2 k-mesh) on 16 vCPUs (AMD EPYC), summing to 49 min.", "PBEsol+U single point, 2 runs (28 atoms, 18 k-points, spin-polarised): 29 to 44 s each on 4 vCPUs (AMD EPYC).", "PBEsol+U single point, 2 runs (28 atoms, spin-polarised): 19 s (36 k-points) and 34 s (64 k-points) on 16 vCPUs (AMD EPYC).", "PBEsol+U search for the lowest filling of the orbitals (28 atoms, 4 k-points, spin-polarised, light settings): 21 s on 4 vCPUs (AMD EPYC).", "PBEsol+U relaxation (28 atoms, 36 k-points, spin-polarised, 5 steps): 40 s on 16 vCPUs (AMD EPYC).", "PBEsol+U single point with band energies, 2 runs (28 atoms, 36 k-points, spin-polarised): 30 s (bands at 4 k-points) and 76 s (bands at 52 k-points) on 16 vCPUs (AMD EPYC).", "PBEsol+U DFPT permittivity and Born charges with their ground state (28 atoms, 36 k-points, further k-points of its own for the field's response, spin-polarised): 19 min on 16 vCPUs (AMD EPYC).", "phono3py and FourPhonon, phonon Boltzmann transport with three-phonon scattering and randomly sampled four-phonon processes, after a fit of force constants to given forces (14 atoms, 729 three-phonon q-points): 96 s on 16 vCPUs (AMD EPYC).", "Together these used 19 vCPU-hours."]}}